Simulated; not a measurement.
{"property": "adsorption energy", "adsorbate": "AlMe2(OiPr)", "adsorbate_name": "isopropoxodimethylaluminium", "adsorbate_formula": "C5H13AlO", "surface": "a free monolayer of WSe₂", "series": ["Adsorption of compounds of Al on a free monolayer of WSe₂, changing the ligands", "Adsorption of AlMe2(OiPr) on layered materials, changing the material"], "definition": "The energy of the slab with one adsorbate, less those of the relaxed clean slab and the free adsorbate, so that a negative one means binding. It has no zero-point, thermal or spin–orbit term.", "method": "Plane-wave PAW DFT, with a dipole correction and Gaussian smearing of 0.01 eV, extrapolated to none. r²SCAN+rVV10 relaxed the slabs at a cutoff of 570 eV with a shifted 2×2 mesh. rev-vdW-DF2, RPBE-D3, HSE06-D3 and ωB97M-V are self-consistent single points on those structures, at 510 eV (570 for ωB97M-V). D3 is the dftd3 library's, with zero damping for RPBE and Becke–Johnson damping for HSE06. The free adsorbate is in a box, at Γ, relaxed from a conformer that the learned potential OrbMol chose. The DFT code's cutoffs are the middle of a smooth edge, and its single points have its search for lower electronic states. The slab's runs have no spin, and that with the adsorbate was tested for a magnetic state.", "slab": "The sheet has the bulk crystal's lattice, and one atom is held so that it can't drift. Its cell has 32 Se and 16 W, and one adsorbate on one side, which is 0.66 per nm².", "search": "The learned potential PET-MAD with D3 and another learned potential proposed poses from 240 starts and 48 further moves. DFT took a few steps in 10 trials, and went on to relax 4. The search was for the whole molecule, and didn't look for its reactions, whose products may lie much lower. Starts were put in contact, so a barrier may lie between the gas and a structure here.", "known_errors": "Against 9 measured energies of hydrocarbons, N₂ and CO on graphite or graphene, r²SCAN+rVV10 passed our check. It missed them by 0.01 eV on average (3% of their mean), and changes between like cases by 0.02 eV (7%). The other methods' errors in the energies were 6% in rev-vdW-DF2 and 6% in RPBE-D3. None of those adsorbates had Al, so this case counts as unchecked. In 76 adsorptions of molecules on silicon and, less often, its oxide and nitride, mostly weak ones, the mean differences from our values corrected to CCSD(T) were 8% (0.05 eV) for r²SCAN+rVV10, 10% for rev-vdW-DF2, 12% for ωB97M-V, 15% for RPBE-D3 and 17% for HSE06-D3. In 70 random cases, two searches that were at least as thorough as this one differed by over 0.05 eV in five (by up to 1.2 eV, or about 50%), and in a sixth only one of them found a minimum with the molecule whole. So a lower structure is missed in a few per cent or more. In 25 cases, 1.3 to 2 times the area moved the energy by 0.02 eV on average (1%), and 0.19 at most. In 27 cases on nine crystalline faces, a slab half as thick again moved it by 0.01 eV on average (1%) and 0.08 at most, but on rutile TiO₂(110) the thickness moved it by up to 0.3 eV (12%).", "notes": ["The energies count from a single molecule, but its vapour can be largely dimers or larger clusters, from which it would bind less strongly."], "adsorption_energy_eV": {"r²SCAN+rVV10": -0.67, "rev-vdW-DF2": -0.6, "RPBE-D3": -0.76, "HSE06-D3": -1.02, "ωB97M-V": -0.79}, "agreement": "The 5 functionals agree on the sign. They span 0.42 eV, or 63% of r²SCAN+rVV10's value.", "log10_of_the_desorption_rate_per_s": {"about": "Only an estimate, which takes the binding energy for the barrier. Its prefactor of 1e16 per second is assumed, and could be off by two or three powers of ten. Each 0.1 eV of error in the energy is about another, and r²SCAN+rVV10 mostly binds too strongly, so the true rate is probably higher, and may lie outside the range. A reaction may come first.", "150 °C": {"r²SCAN+rVV10": 8, "range_over_the_functionals": [4, 9]}, "300 °C": {"r²SCAN+rVV10": 10, "range_over_the_functionals": [7, 11]}}, "in_r²SCAN+rVV10": {"geometry": {"about": "A bond here is a distance within 0.4 Å of the sum of two covalent radii, or 0.3 Å with H, and a partial one within about 0.7 Å.", "binding": "Its Al is near enough to the surface's Se for a long or partial bond.", "bonds_to_the_surface": {"adsorbate Al (which had bonds to 2 C and 1 O) to surface Se (which had bonds to 3 W)": {"ang": [2.98], "bond_index_ICOBI": [0.23]}}, "height_of_its_lowest_O_over_the_outermost_Se_ang": 2.93, "angles_free_and_adsorbed_deg": {"at its bonded Al": [[116.4, 118.4, 125.2], [114.8, 120.6, 121.5]]}, "largest_move_in_the_slab_but_for_H_ang": {"Se": 0.02}, "shortest_distance_to_its_periodic_images_ang": 6.26}, "parts_of_the_energy_eV": {"straining_the_slab": 0.0, "straining_the_adsorbate": 0.11, "between_its_periodic_images_without_the_slab": 0.0, "joining_the_two_in_those_shapes": -0.78}, "rVV10's_term_within_the_whole_eV": -0.48, "bader_charges_e": {"net_on_the_adsorbate's_atoms": -0.01, "at_its_closest_bonds_before_and_after": {"adsorbate Al (which had bonds to 2 C and 1 O)": [2.4, 2.4], "surface Se (which had bonds to 3 W)": [-0.59, -0.69]}}, "dipole_of_the_free_adsorbate_debye": 0.88, "shift_of_the_vacuum_level_on_adsorption_eV": 0.09, "structure": {"about": "In Å, from the slab's nearest atom, with z along the outward normal.", "cell_ang": [[13.2, 0.0, 0.0], [-6.6, 11.431, 0.0], [0.0, 0.0, 27.0]], "adsorbate": ["Al 1.43 2.71 2.96", "C 3.32 2.33 3.25", "H 3.67 1.43 2.75", "H 3.48 2.17 4.32", "H 3.97 3.16 2.95", "C 0.72 4.50 3.29", "H 1.40 5.29 2.93", "H 0.62 4.65 4.37", "H -0.26 4.69 2.85", "C -1.61 1.88 4.15", "C -0.91 0.95 3.17", "C -0.92 -0.49 3.64", "O 0.42 1.34 2.94", "H -2.64 1.55 4.31", "H -1.63 2.90 3.77", "H -1.09 1.87 5.11", "H -1.46 0.99 2.21", "H -0.40 -1.13 2.93", "H -0.40 -0.57 4.61", "H -1.94 -0.86 3.76"], "nearest_atoms_of_the_slab": ["Se 0.00 0.00 0.00", "Se -1.65 2.87 0.01", "Se 1.64 2.87 0.00", "Se -3.30 0.01 0.01", "Se -0.01 5.74 0.00", "Se 3.30 0.00 0.01", "Se 4.96 2.87 0.01", "Se 3.30 5.73 0.01", "Se -1.65 -2.84 0.00", "W -1.65 0.96 -1.66"]}}, "orbital_levels_from_the_vacuum_eV": {"about": "A thin slab's edges differ from a thick crystal's, and may be those of either face. An empty level within 1.2 eV of the vacuum is left out.", "r²SCAN+rVV10": {"clean_slab_over_the_whole_zone": {"highest_filled": -5.35, "lowest_empty": -3.65}, "free_adsorbate": {"highest_filled": -6.43}, "clean_slab_on_the_mesh": {"highest_filled": -5.4, "lowest_empty": -3.58}, "with_the_adsorbate_on_the_mesh": {"highest_filled": -5.49, "lowest_empty": -3.67, "shares_of_those_on_the_adsorbate": [0.0, 0.0]}}, "HSE06": {"clean_slab_over_the_whole_zone": {"highest_filled": -5.48, "lowest_empty": -3.44}, "free_adsorbate": {"highest_filled": -7.13}, "clean_slab_on_the_mesh": {"highest_filled": -5.54, "lowest_empty": -3.36}, "with_the_adsorbate_on_the_mesh": {"highest_filled": -5.65, "lowest_empty": -3.47, "shares_of_those_on_the_adsorbate": [0.0, 0.0]}}}, "runs_below": "They are those on the slab with its adsorbate, and any that ran out of memory. The references' had like inputs, and are left out with their warnings. The first steps were stopped after six on purpose, which the DFT code can call a failure.", "run_times": ["run in the DFT code that needed more memory, 3 runs: 39 to 1,735 s each on 8 vCPUs (AMD EPYC, Intel Xeon).", "relaxations with a learned potential, and not DFT (68 atoms): 33 s on one shared H100.", "search for poses with the learned potential PET-MAD-S 1.6.0 and D3 (68 atoms): 956 s on 16 vCPUs (AMD EPYC).", "r²SCAN+rVV10 first steps from several poses in the DFT code, 3 runs (68 atoms): 927 to 2,002 s each on 8 vCPUs (AMD EPYC, Intel Xeon).", "r²SCAN+rVV10 relaxation, 4 runs (68 atoms): 114 to 787 s each on 8 vCPUs (Intel Xeon).", "r²SCAN+rVV10 single point, 2 runs (68 atoms): 503 to 1,109 s each on 16 vCPUs (AMD EPYC, Intel Xeon).", "rev-vdW-DF2 and RPBE single points (68 atoms): 126 s on 8 vCPUs (Intel Xeon).", "HSE06 single point (68 atoms): 790 s on 16 vCPUs (AMD EPYC).", "run in the DFT code that needed more memory: 6,068 s on 16 vCPUs (Intel Xeon).", "ωB97M-V single point (68 atoms): 4,087 s on 32 vCPUs (Intel Xeon)."]}